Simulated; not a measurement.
{"formula": "YFe6Si6", "space_group": "P6/mmm", "property": "magnetocrystalline anisotropy and orbital moments", "method": {"name": "r²SCAN with spin–orbit coupling, in the projected form, by second variation, summed by tetrahedra, without the spins' canting", "program": "dft", "known_error": "On 20 ferromagnetic metals in our tests, given their measured structures and orders, it had the measured easy direction for 16 and the anisotropy constant within a factor of two for 10, but another order can reverse its sign. r²SCAN has no unique form for spins that can tilt. On 60 random magnets with small cells, in the DFT code but with smearing, older PAW data and coarser k-meshes, the spin–orbit part in its multicollinear form, which we trust less, differed from the projected form's by a median of 21%, and had the other sign for 6."}, "notes": ["The anisotropy is for 0 K, and includes the dipolar energy. We haven't tested the orbital moments against measurements.", "An element's sites are numbered as they come in the structure.", "The remaining notes are on the crystal's structure and ground state.", "r²SCAN puts the magnetic metals Cr, Fe and Co too low in energy beside many of their compounds, so one that has been made can seem unstable, most of all where that element is among its competing phases.", "r²SCAN can give a metal moments that are too large, or that the real one lacks, and can choose the wrong order."], "caution": "The crystal's structure or ground state is in some doubt; see the notes after the results.", "values": {"anisotropy_constant_MJ_per_m3": 0.1, "anisotropy_energy_meV_per_magnetic_atom": 0.017, "easy_axis": "c", "direction_is_clear_of_the_k_point_error": true, "orbital_moments_μB": {"spins along c": {"Fe": 0.047, "Si3": -0.004}, "spins along a": {"Fe": 0.047, "Si3": -0.001}}}, "structure": {"cell": {"a": 4.964, "c": 7.907}, "sites": [["Y", "1a", 0, 0, 0], ["Fe", "6i", 0.5, 0, 0.2517], ["Si", "2c", "1/3", "2/3", 0], ["Si", "2d", "1/3", "2/3", 0.5], ["Si", "2e", 0, 0, 0.3516]], "relaxed_in": "r²SCAN", "starting_structure": "a guess, made by putting other elements into a known structure and scaling its cell"}, "ground_state": {"method": "r²SCAN", "program": "dft", "energy_above_hull_meV_per_atom": 41, "magnetic_order": "antiferromagnetic"}, "notes_on_the_results": {"notes": ["In the calculated order, spins are parallel out to 2.48 Å, and opposed in all of the Fe–Fe pairs at 3.93 Å and in all at 3.98 Å. The real crystal's pattern can be another.", "Spin–orbit coupling is added to the collinear state by second variation. In r²SCAN the spin moments within atomic spheres are Fe ±2.32, Si3 ±0.05 μB.", "The easy axis is c. Spins at right angles to it, along a, cost 0.0175 meV per magnetic atom more, so K = 0.100 MJ/m³, to within about 0.045 from the k-points and how they are summed.", "In meV per magnetic atom, the energy along a less that along c is made of +0.134 from spin–orbit coupling in second variation with smearing, −0.014 from removing the smearing and −0.102 from the dipolar fields between the atoms (without a sample's shape). Half the change in each element's spin–orbit energy is Y −0.011, Fe +0.145, Si −0.002. That splits what two elements cause together equally between them, and would add up to the first part if second order were exact.", "Orbital moments are means over a site's atoms, projected on orthogonalised (Löwdin) atomic orbitals, in second variation, and positive where parallel to the atom's spin.", "The dipolar part is summed over the spin density of the run without spin–orbit coupling. It leaves out each atom's field on itself, taking an atom to be all the points that lie nearest to it. With touching spheres as the atoms, it would be −0.101 meV per magnetic atom, in place of −0.102.", "In its projected form, r²SCAN sees the spin density only along the direction that is being tested, so a tilt of the spins away from that direction has no exchange field. Symmetry lets the spins cant when they lie along some of these directions. The projected form leaves out the energy of that canting, which can exceed the whole anisotropy, and reverse its sign.", "The finest k-mesh has 8,640 points. The directions' energies are summed on it by tetrahedra, which have no smearing but converge more slowly with the k-mesh. The density, the spin and orbital moments and the elements' shares have a Gaussian smearing of 0.1 eV. The PAW data and the cutoff, of 561 eV, are the defaults of the DFT code.", "The remaining notes are on the crystal's structure and ground state.", "Another structure of this formula, one built by analogy with a form of YFe₆Ge₆, in space group Cmcm, lies 8 meV per atom below the crystal."]}, "run_times": {"this_property": ["r²SCAN single point (13 atoms, 320 k-points, spin-polarised): 29 s on 4 vCPUs (Intel Xeon).", "NumPy and SciPy, dipolar sum over the spin density: 11 s on 4 vCPUs (Intel Xeon).", "r²SCAN single point with force-theorem magnetic anisotropy, continued from the converged state, 2 runs (13 atoms, 320 k-points, spin-polarised): 5.3 min (2,560-point k-mesh for the non-self-consistent bands) and 9.2 min (8,640-point k-mesh for the non-self-consistent bands) on 4 vCPUs (Intel Xeon).", "Together these used 61 vCPU-minutes."]}}